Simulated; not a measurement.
{"formula": "RbBiNiBr6", "space_group": "P312", "property": "refractive index and optical absorption", "method": {"name": "r²SCAN+U+rVV10 by independent particles, moved to HSE06's gap, without excitons, local fields, phonons or spin–orbit coupling", "program": "dft", "known_error": "We have no test on magnets, and in our tests on 54 other crystals with direct gaps over 1.2 eV, it missed the refractive index measured below the gap by 3% on average."}, "notes": ["In a magnet one shift for all transitions is crude, and those within an ion's own shell, which colour many such crystals, are missing. If p, d or f levels of Bi form a band edge, spin–orbit coupling mixes them, which can brighten a weak or forbidden transition, though not one that parity forbids.", "Spin–orbit coupling, which is left out, narrows the band gap by an estimated 0.18 eV, and may move the onsets by as much.", "The onsets share the error of HSE06's gap. In our tests on 44 magnetic insulators of 3d metals, HSE06 missed the measured gap, mostly an edge of absorption, by 0.7 eV on average, and was usually too wide.", "Coordinates of k are in the reciprocal axes of the conventional cell.", "The remaining notes are on the crystal's structure and ground state.", "In our tests on five chlorides and bromides, the gap in r²SCAN with a U was up to 1.5 eV too narrow.", "With spin–orbit coupling a gap in r²SCAN+U+rVV10 is usually too narrow, so it needn't be nearer the real one than the gap without.", "r²SCAN+U+rVV10 can choose the wrong magnetic order, or give one to a crystal that really has none."], "caution": "The crystal's structure or ground state is in some doubt; see the notes after the results.", "structure": {"cell": {"a": 7.04, "c": 7.373}, "sites": [["Rb", "1a", 0, 0, 0], ["Bi", "1d", "1/3", "2/3", 0.5], ["Ni", "1f", "2/3", "1/3", 0.5], ["Br", "6l", 0.3826, 0.0312, 0.7093]], "relaxed_in": "r²SCAN+U+rVV10 (U = 2.4 eV on Ni)", "starting_structure": "a calculated one from the Alexandria database"}, "values": {"refractive_index_at_long_wavelengths": 1.96, "electronic_permittivity": 3.85, "refractive_index_at_589_nm": 2.04, "refractive_index_at_589_nm_by_polarisation": {"across c": 2.07, "along c": 1.98}, "birefringence_at_long_wavelengths": 0.075, "birefringence_at_589_nm": 0.09, "abbe_number": 17, "onset_of_direct_absorption_at_1_per_μm_eV": 3.91, "onset_above_band_gap_eV": 0.46, "onset_of_direct_absorption_at_10_per_μm_eV": 4.06, "direct_absorption_at_589_nm_per_μm": 0, "efficiency_of_an_ideal_solar_cell_0.5_μm_thick_by_direct_absorption_percent": 0.3}, "ground_state": {"method": "r²SCAN+U+rVV10", "program": "dft", "energy_above_hull_meV_per_atom": 50, "magnetic_order": "ferromagnetic", "kind_of_order_is_decided_in_this_method": false}, "notes_on_the_results": {"notes": ["Every transition is moved up by 0.78 eV, which makes the least direct gap 3.48 eV, as in HSE06. The band gap in HSE06 is 3.45 eV, and without phonons nothing is absorbed between the two.", "The transition across r²SCAN+U+rVV10's least direct gap, at a point near k = (0.19, 0.19, 0.49), is forbidden or nearly so: its Kane energy 2|p|²/m is under 0.01 eV. The first transition at that point whose mean Kane energy is 1 eV or more lies 1.27 eV higher.", "Direct absorption that is under 1 per μm, but can still matter in a thick piece, begins at the least direct gap of 3.48 eV.", "The polarisations' onsets lie close together: their spread, from where one reaches 1 per μm to where all do, is 0.06 eV.", "Up to 10 eV, the mean ε₂, smoothed by 0.1 eV, has peaks of 0.84 at 4.1 eV and 8.6 at 5.2 eV.", "The remaining notes are on the crystal's structure and ground state.", "The magnetic order is undecided, since the lowest states are too close to rank with confidence. The spins lie 7.0 Å or more apart and hardly couple, so they would be paramagnetic at all but the lowest temperatures."]}, "run_times": {"this_property": ["HSE06 single point with band energies (9 atoms, 3×3×3 k-mesh, bands at 5 k-points, spin-polarised): 24 s on 16 vCPUs (AMD EPYC).", "r²SCAN+U+rVV10 single point with independent-particle optics (9 atoms, 180 k-points, 103 bands, k·p interpolation between the k-points, spin-polarised): 65 s on 16 vCPUs (Intel Xeon).", "r²SCAN+U+rVV10 single point with independent-particle optics (9 atoms, 180 k-points, 1 k-point for the optics, 28 empty bands, spin-polarised): 19 s on 16 vCPUs (AMD EPYC).", "Together these used 29 vCPU-minutes."]}}